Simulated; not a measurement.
{"formula": "YMn9Si4", "space_group": "I4/mcm", "property": "magnetic ground state among collinear orders", "method": {"name": "r²SCAN", "program": "dft", "known_error": "On metals of V to Ni other than oxides and halides in our tests, it told rightly whether a magnet has a net moment or is an antiferromagnet in 82 of 96, made strong magnets' net moments 14% too large on average, and gave moments to 13 of 22 that have no magnetic order. Its competing phases and elements may have used any of our builds. Put on one zero, their energies agreed within 0.13 meV per atom in nine of ten, but about one magnetic run in fifty ended in another state."}, "notes": ["The moments are spins alone, and a site's is that within a sphere whose radius is about 0.4 of its atom's shortest bond.", "A label such as Mn1 counts that element's sites, in the structure's order.", "Plain r²SCAN's moments in the antiferromagnetic metals that we tested were about right where the measured ones are large, but 1 to 2 μB too high where those are about 2 μB or less. Plain r²SCAN also gives moments, small or large, to many metals that have no magnetic order.", "r²SCAN's large moments on Mn made several metals' volumes over 5% too large in our tests."], "caution": "Some of these results are doubtful; see the notes after them.", "values": {"magnetic_order": "antiferromagnetic", "kind_of_order_is_decided_in_this_method": true, "net_moment_μB_per_formula_unit": 0.0, "site_moments_μB": {"Mn1": [0.65, -0.65], "Mn2": [3.08, -3.08], "Mn3": [2.84, -2.84]}, "list_of_orders": [{"order": "spins opposed in all of the Mn2–Mn2 pairs at 2.45 Å and all of the Mn3–Mn3 pairs at 2.62 Å (3.0 μB on only 8/9 of the Mn)", "energy_meV_per_magnetic_atom": -98}, {"order": "the ground state's order (spins opposed in all of the Mn2–Mn2 pairs at 2.45 Å, none of the Mn1–Mn2 pairs at 2.49 Å, all of the Mn1–Mn3 pairs at 2.53 Å and none of the Mn3–Mn3 pairs at 2.62 Å)", "energy_meV_per_magnetic_atom": -98}, {"order": "spins opposed in all of the Mn2–Mn2 pairs at 2.45 Å, none of the Mn1–Mn2 pairs at 2.49 Å, half of the Mn1–Mn3 pairs at 2.53 Å and none of the Mn3–Mn3 pairs at 2.62 Å", "energy_meV_per_magnetic_atom": -95}, {"order": "spins opposed in none of the Mn2–Mn2 pairs at 2.45 Å, all of the Mn1–Mn2 pairs at 2.49 Å, none of the Mn1–Mn3 pairs at 2.53 Å and none of the Mn3–Mn3 pairs at 2.62 Å", "energy_meV_per_magnetic_atom": 0}]}, "structure": {"cell": {"a": 8.079, "c": 12.004}, "sites": [["Y", "4a", 0, 0, 0.25], ["Mn", "4d", 0, 0.5, 0], ["Mn", "16k", 0.0685, 0.1978, 0], ["Mn", "16l", 0.1289, 0.6289, 0.3187], ["Si", "16l", 0.1649, 0.6649, 0.1204]], "relaxed_in": "r²SCAN", "starting_structure": "a calculated one from the Alexandria database"}, "ground_state": {"method": "r²SCAN", "program": "dft", "energy_above_hull_meV_per_atom": 61}, "notes_on_the_results": {"notes": ["By their coarse meshes of k-points, the list's energies can be several meV off.", "Spins are opposed in all of the Mn2–Mn2 pairs at 2.39 Å and in none of the Mn1–Mn2 pairs at 2.50 Å.", "This is the lowest state found from 87 collinear starts. The list's distances and energies, per Mn, are from rougher runs with fewer k-points, on the structure relaxed from parallel spins. With the two compared states relaxed and with the full k-points, this state lies 125 meV per Mn below the state that parallel spins led to. The order that is lowest in the list has no final run to set against this one, so the pattern of the opposed spins is in doubt. Some spins of a parallel start turned over by themselves, so there is no relaxed parallel state to compare with. One of the rougher runs did end with its spins parallel, at +79 on the list's scale. The list leaves out further states, from −81 up."]}}